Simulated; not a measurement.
{"formula": "In7GaP8", "space_group": "F-43m", "property": "point defect", "of": {"defect": "P on Ga's site"}, "method": {"name": "HSE06 supercell at one k-point, with the atoms held where r²SCAN+rVV10 left them after a search in PBEsol, and corrected for its size", "program": "VASP 6.6.1, with our DFT code for the band gap and the permittivities, and pydefect 0.10.1 for the correction", "known_error": "This sort of defect wasn't checked systematically, but donors' levels deeper than 0.1 eV were 0.3 eV from measured ones on average, and anion vacancies' 0.5 eV."}, "notes": ["Charges from +2 to 0 were calculated, in a supercell of 64 atoms whose images lie 11.7 Å apart. There, at one mean-value k-point, away from Γ, VASP relaxed eight defect structures with PBEsol, and then, with r²SCAN+rVV10, the best at each charge that the defect held. A relaxation stops, often at its first step in the second functional, once it is predicted to gain under 4 meV more in the first or 8 meV in the second, and that gain is counted. One that runs out of steps may have up to 50 meV left. The size correction (after Kumagai and Oba) uses a static permittivity of 12.5.", "Only the nearest neighbours are listed, so longer bonds may be left out."], "caution": "Some of these results are doubtful; see the notes after them.", "values": {"host_band_gap_eV": 1.41, "stable_charges": [2, 1, 0], "further_charges_may_be_stable": true, "transition_levels": [{"charges": "+2/+1", "above_valence_band_eV": 0.77, "below_conduction_band_eV": 0.63}, {"charges": "+1/0", "above_valence_band_eV": 0.95, "below_conduction_band_eV": 0.45}]}, "structure": {"cell": {"a": 11.661}, "sites": [["In", "4a", 0, 0, 0], ["In", "24g", 0.0004, 0.25, 0.25], ["Ga", "4b", 0.5, 0.5, 0.5], ["P", "16e", 0.3804, 0.3804, 0.3804], ["P", "16e", 0.875, 0.875, 0.875]], "relaxed_in": "r²SCAN+rVV10", "starting_structure": "an ordered model of a disordered alloy, made by putting other elements into a structure from the Materials Project or the Crystallography Open Database and relaxing it with the learned potential PET-OMat"}, "ground_state": {"method": "r²SCAN+rVV10", "program": "our DFT code", "energy_above_hull_meV_per_atom": 14, "magnetic_order": "none"}, "notes_on_the_results": {"notes": ["VASP then ran HSE06 on three of the defect's structures and on the perfect cell, with the atoms held. Those are the states that were stable in r²SCAN or might become so, and the hybrid hasn't tested any other charge. The valence-band top is the perfect cell's highest level, moved by r²SCAN's step from its k-point to the true top, and the gap of 1.4 eV is HSE06's by our DFT code.", "As the Fermi level rises through the gap, the defect's charge goes from +2 to +1, then 0. (+2/+1) lies 0.77 eV above the valence-band top and 0.63 eV below the conduction-band bottom. (+1/0) lies 0.95 eV above the valence-band top and 0.45 eV below the conduction-band bottom. No negative state was found to be stable in the gap.", "Counting from the valence-band top, the study from r²SCAN+rVV10's energies, in the same gap, has (+2/+1) at 0.63 eV; (+1/0) at 0.85 eV.", "At a charge of +2, it has 4 P at 2.26 Å, where Ga had 4 P at 2.41 Å. At a charge of +1, with one unpaired electron and 57% of the atoms' spin on four P, it has 4 P at 2.28 to 2.33 Å, where Ga had 4 P at 2.41 Å. At a charge of 0, it has 4 P at 2.33 to 2.44 Å, where Ga had 4 P at 2.41 Å.", "No run was made at a negative charge, since the search stops where PBEsol shows no level of the defect's own for more electrons, so such a state isn't ruled out. Not every starting structure settled in the search for a distortion that traps an electron at a charge of +2, so a lower state at a charge of +1 may have been missed.", "The charge +1 is stable by only 0.09 eV, which is within this method's error, so it may not be stable at all.", "The remaining notes are on the crystal's structure and ground state.", "At its size, the gap in r²SCAN+rVV10 is typically 20 to 40% too narrow, by our tests, and can be under half the real one."]}, "run_times": {"this_property": ["Our DFT code, r²SCAN single point, 2 runs (16 atoms): 5 s (3×3×3 k-mesh) and 8 s (5×5×5 k-mesh) on 4 vCPUs (AMD EPYC).", "Our DFT code, r²SCAN single point with band energies, 3 runs (16 atoms): from 6 s (3×3×3 k-mesh, bands at 2 k-points) to 12 s (3×3×3 k-mesh, bands at 22 k-points) on 4 vCPUs (AMD EPYC), summing to 28 s.", "Our DFT code, HSE06 single point (16 atoms, 4×4×4 k-mesh): 46 s on 16 vCPUs (AMD EPYC).", "Our DFT code, r²SCAN DFPT Γ-point phonons, permittivity and Born charges with their ground state (16 atoms, 4×4×4 k-mesh, 6×6×6 k-mesh for the density and further k-points of its own for the field's response): 83 s on 16 vCPUs (AMD EPYC).", "pydefect, finite-size charge corrections, 8 runs: 2 to 3 s each on 4 vCPUs, summing to 17 s.", "Its runs, timed or not, include those on the perfect crystal, and the semilocal search for the defect's structures."]}}